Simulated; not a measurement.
{"formula": "NaTl2GaBr4", "space_group": "P2/m", "property": "relaxed structure and formation energy", "method": {"name": "r²SCAN+rVV10", "program": "our DFT code"}, "notes": ["A learned potential took the relaxation's first steps, and DFT finished it. No distortion of lower symmetry was looked for, except any that an order of spins or orbitals brings, so the crystal may be unstable against one.", "The values with spin–orbit coupling rest on a further run, with no atom moved. All the others leave it out. In our tests on six compounds, our DFT code and VASP differed by 0.01 eV per atom on average in the coupling's effect on the formation energy.", "The hull is built from a list of measured and predicted phases of these elements, in the same method. Most of those were relaxed by a learned potential and then loosely by DFT, which in a few left the potential's cell as it was.", "Without spin–orbit coupling, which lowers free atoms of Tl, Pb, Bi and Po, the cohesive energy is too high.", "A label such as Tl1 counts that element's sites, in the structure's order.", "The formation energy is relative to bcc Na, hcp Tl, α-Ga and solid Br₂.", "Our list of phases has no other structure of this formula, so none was compared.", "Without spin–orbit coupling, the gap in r²SCAN+rVV10 of a halide of Tl or Pb is typically about 10% too narrow.", "With spin–orbit coupling a gap in r²SCAN+rVV10 is usually too narrow, so it needn't be nearer the real one than the gap without."], "values": {"formation_energy_eV_per_atom": -1.016, "energy_above_hull_meV_per_atom": 85, "cohesive_energy_eV_per_atom": 2.87, "band_gap_eV": 1.8, "gap_is_direct": false, "least_direct_gap_eV": 1.87, "density_g_per_cm3": 5.38, "volume_Å3_per_atom": 31.7, "magnetic_order": "none", "formation_energy_with_spin_orbit_eV_per_atom": -0.973, "band_gap_with_spin_orbit_eV": 1.66, "least_direct_gap_with_spin_orbit_eV": 1.73, "dimensions_of_bonding": 3, "is_polar": false, "nearest_neighbours_Å": {"Na–Br": 3.0, "Ga–Br": 3.09, "Tl–Br": 3.25}, "neighbours": {"Na": "6 Br (2 at 3.00 and 4 at 3.02 Å) [NaBr₆ octahedron, angles 86 to 94°]", "Tl1": "6 Br (2 at 3.25 and 4 at 3.26 Å) [TlBr₆ octahedron, angles 83 to 97°]", "Tl2": "6 Br at 3.33 Å [TlBr₆ octahedron, angles 83 to 97°]", "Ga": "6 Br at 3.09 Å [GaBr₆ octahedron, angles 85 to 95°]", "Br1": "1 Na at 3.00 Å, 2 Ga at 3.09 Å and 3 Tl (2 at 3.26 and 1 at 3.33 Å)", "Br2": "2 Na at 3.02 Å, 1 Ga at 3.09 Å and 3 Tl (1 at 3.25 and 2 at 3.33 Å)"}, "lowest_mixture_of_other_formulas": [{"formula": "TlBr", "space_group": "Pm-3m", "share_of_atoms": 0.375, "formation_energy_eV_per_atom": -0.954, "structure_is_from": "the Materials Project"}, {"formula": "TlGaBr3", "space_group": "P2_1/c", "share_of_atoms": 0.312, "formation_energy_eV_per_atom": -0.938, "structure_is_from": "Alexandria"}, {"formula": "NaBr", "space_group": "Fm-3m", "share_of_atoms": 0.25, "formation_energy_eV_per_atom": -1.8, "structure_is_from": "the Materials Project"}, {"formula": "Ga", "share_of_atoms": 0.062}], "energy_above_that_mixture_meV_per_atom": 85}, "structure": {"cell": {"a": 7.693, "b": 4.405, "c": 7.895, "beta": 108.61}, "sites": [["Na", "1a", 0, 0, 0], ["Tl", "1f", 0, 0.5, 0.5], ["Tl", "1g", 0.5, 0, 0.5], ["Ga", "1e", 0.5, 0.5, 0], ["Br", "2m", 0.2499, 0, 0.7754], ["Br", "2n", 0.2325, 0.5, 0.2204]], "relaxed_in": "r²SCAN+rVV10", "before_relaxation": {"source": "a calculated one from the Alexandria database", "space_group": "P2/m", "cell": {"a": 7.89, "b": 4.541, "c": 7.986, "beta": 109.09}, "sites": [["Na", "1a", 0, 0, 0], ["Tl", "1f", 0, 0.5, 0.5], ["Tl", "1g", 0.5, 0, 0.5], ["Ga", "1e", 0.5, 0.5, 0], ["Br", "2m", 0.2511, 0, 0.7744], ["Br", "2n", 0.2346, 0.5, 0.2224]]}}, "notes_on_the_results": {"notes": ["Through its 6 Br, Na shares edges with 2 Na, 6 Tl and 4 Ga, and corners with 6 Tl. Through its 6 Br, Tl1 shares edges with 4 Na, 6 Tl and 2 Ga, and corners with 6 Ga. Through its 6 Br, Tl2 shares edges with 2 Na, 6 Tl and 4 Ga, and corners with 6 Na. Through its 6 Br, Ga shares edges with 4 Na, 6 Tl and 2 Ga, and corners with 6 Tl.", "No moments survive from a start with parallel spins.", "The band gap is indirect, from Γ to the zone-boundary point k = (0.5, 0.5, −0.5). The least direct gap lies at Γ. Here k is in the reciprocal axes of the conventional cell."], "on_the_method": {"known_error": "On compounds with a large volume per atom in our tests, it missed measured formation enthalpies by 0.06 eV per atom and volumes by 1.7% on average. Its competing phases and elements may have used any of our builds. Put on one zero, their energies agreed within 0.13 meV per atom in nine of ten, but about one magnetic run in fifty ended in another state."}}, "run_times": {"relaxation_and_ground_state": ["The learned potential PET-MAD, first guess at the structure, which DFT may not use (8 atoms): 12 s on 4 vCPUs (Intel Xeon).", "Our DFT code, r²SCAN+rVV10 single point, 2 runs (8 atoms): 6 s (32 k-points) and 11 s (36 k-points, spin-polarised) on 4 vCPUs (Intel Xeon).", "Our DFT code, r²SCAN+rVV10 relaxation (8 atoms, 36 k-points, 5 steps): 13 s on 4 vCPUs (Intel Xeon).", "Our DFT code, r²SCAN+rVV10 relaxation (8 atoms, 144 k-points, 4 steps): 8 s on 16 vCPUs (Intel Xeon).", "Our DFT code, r²SCAN+rVV10 single point with band energies (8 atoms, 36 k-points, bands at 108 k-points): 9 s on 16 vCPUs (Intel Xeon).", "Our DFT code, r²SCAN+rVV10 single point with band energies (8 atoms, 36 k-points, bands at 21 k-points): 9 s on 4 vCPUs (Intel Xeon).", "Our DFT code, r²SCAN+rVV10+SOC single point with band energies, 2 runs (8 atoms, 32 k-points): 3 s (bands at 11 k-points) and 4 s (with a search for the band edges over many further k-points) on 16 vCPUs (AMD EPYC).", "Together these used 9.8 vCPU-minutes."]}}